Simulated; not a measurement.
{"material": "amorphous SiO₂/largely crystalline HfO₂ with an oxide layer of 50% Dy and 50% Gd", "family": "dipole layers between amorphous silica and largely crystalline hafnia", "design": {"dopant": "Dy", "codopant": "Gd", "share": 50}, "added_cations_1e14_per_cm2": {"Dy": 3.63, "Gd": 3.63}, "method": "Learned potentials made this structure. NEP89 quenched the two films, and PET-MAD relaxed them, and then, with every mass set to 25 u, melted the middle of the stack at 5000 K, held it at 3200 K for 4.5 ps, cooled it to 1400 K in 9 ps and then to 100 K, and relaxed it. r²SCAN in VASP at 420 eV (PAW, Γ point, dipole correction) then relaxed it for up to 12 steps, towards 0.12 eV/Å. Atoms tagged 0 stayed where the potentials put them, and those tagged 2 moved as one body. A threshold shift is the vacuum step of a blank, which is the same stack with a layer of HfO₂, less this stack's. The learned potential is poor for open 4f shells, so it melted Y in place of Dy, and only the DFT relaxation tells the two apart. There Dy is trivalent, with its 4f electrons held in the core, so their levels are left out of the gap. The learned potential is poor for open 4f shells, so it melted Y in place of Gd, and only the DFT relaxation tells the two apart. There Gd is trivalent, with its 4f electrons held in the core, so their levels are left out of the gap. Our DFT code has no PAW file of Eu, Gd or Yb with 4f in the core, so VASP calculated these cells. The undoped ones are our DFT code's.", "check_against_measurements": "This method missed its check: for six elements, differences between mean shifts were 0.32 V off, where 0.25 was allowed and predicting no change gives 0.44. That supports a large change's direction, and not its size. The other quantities are unchecked. Measured with Dy alone, in other stacks: about −0.25 V from a 1 nm cap, of which an unknown share reached the interface (Van Elshocht et al., Journal of Vacuum Science and Technology B 27, 209, 2009). Measured with Gd alone, in other stacks: about −0.35 V from a cap of unknown dose, though +0.11 V without the gate's silicon overlayer (Caraveo-Frescas et al., Applied Physics Letters, 2012).", "limits": "There is no silicon channel, gate metal or fixed charge, and the layer was put at the interface by hand. The potentials have no explicit long-range electrostatics. PET-MAD's energies favour large dipoles more than r²SCAN's do, so it probably exaggerates differences between layers. The slab's free faces can set its gap. The melt's height is fixed by an assumed volume for each oxide, which the added thickness mostly repeats.", "note": "This is one small glass. Its step scatters from glass to glass by 0.6 to 1.2 V, depending on the layer, so only the mean of many is a prediction. A state's shares are of its weight inside VASP's PAW spheres, and another division would give other shares.", "caution": "Some of these results are doubtful; see the notes after them.", "zero_of_the_shifts": "The blank only adds HfO₂ to HfO₂, which should shift nothing, yet its vacuum step lies 0.26 ± 0.05 V from that of the stack with no layer, for an unknown cause. So the zero of these shifts is unsure by about that much, and those from the blank were mostly more negative than the measured ones.", "threshold_shift_of_all_cells_V": {"mean": -0.397, "standard_error": 0.07, "cells": 128, "mean_from_the_stack_with_no_layer": -0.133}, "r2SCAN": {"vacuum_step_hafnia_less_silica_eV": -1.292, "slab_gap_eV": 4.078, "highest_filled_state_shares": {"O": 0.9, "Si": 0.0, "Hf": 0.05, "Dy": 0.04, "Gd": 0.01}, "lowest_empty_state_shares": {"O": 0.14, "Si": 0.0, "Hf": 0.86, "Dy": 0.0, "Gd": 0.0}, "threshold_shift_V": -0.388, "largest_force_left_eV_per_angstrom": 0.111, "dopants": {"Dy": {"effective_coordination_number": 4.71, "oxygen_bond_angstrom": 2.219, "share_of_its_oxygens_on_Si": 0.55, "share_of_its_oxygens_on_Hf": 0.5}, "Gd": {"effective_coordination_number": 4.74, "oxygen_bond_angstrom": 2.249, "share_of_its_oxygens_on_Si": 0.69, "share_of_its_oxygens_on_Hf": 0.44}}, "Si_O_Si_bridges": 39, "oxygens_on_one_Si": 18, "O_O_bonds": 0}, "structure_from_the_learned_potentials": {"cell_angstrom": [10.5, 10.5, 30.0], "elements": "O O Si O O Si O Si Si O O O Si O O O O O O O O O O Si O O O O O Si Si O Si Si O O O O Si O O O O Si Si O Si Si Si O O Si Si O Si O O O Si O O O Si O Si O O Si O O O Si O O Hf O O O Hf O Hf O O O O O O Hf O O Hf O O O O O Hf O Hf O Hf O Hf O Hf Hf O Hf Hf Hf O Hf O O Hf O O Hf O Hf O Hf O O O O O O O O Hf Hf O Hf O O O O Hf O Hf O O O Dy O O Dy O O Dy Gd Gd Dy O O O O Gd Gd O O O O", "tags": "10111001000001111011110001100110010111100010001010000010110100100001101012122121121112211211112112221122221222212121212211221221111211122221121211111111111111111111", "positions_angstrom": [[7.014, 7.202, 11.711], [4.267, 9.809, 9.085], [0.782, 4.231, 13.699], [4.913, 0.024, 14.59], [10.475, 9.379, 12.706], [1.011, 0.326, 7.038], [6.202, 9.382, 7.165], [6.286, 3.468, 11.783], [4.406, 6.244, 7.506], [1.91, 1.123, 5.936], [3.037, 5.492, 7.897], [6.726, 3.792, 5.477], [10.164, 8.204, 6.925], [0.886, 6.096, 10.498], [9.765, 1.185, 11.684], [1.586, 4.024, 12.186], [9.913, 3.802, 10.849], [7.624, 4.59, 7.895], [2.7, 0.826, 10.659], [4.936, 2.743, 12.138], [2.272, 7.8, 14.075], [2.229, 8.75, 10.458], [8.337, 10.475, 8.155], [10.288, 6.881, 9.466], [7.386, 8.302, 9.204], [1.845, 3.851, 9.625], [8.152, 9.6, 11.41], [5.408, 3.419, 7.759], [9.9, 5.67, 8.461], [9.215, 10.322, 12.46], [6.581, 6.378, 13.07], [10.489, 1.35, 7.743], [3.357, 1.663, 6.463], [0.879, 4.44, 10.75], [8.288, 2.269, 6.823], [7.944, 6.743, 18.415], [2.519, 1.106, 14.175], [1.774, 3.693, 14.803], [7.894, 8.156, 10.756], [9.252, 4.658, 5.973], [2.946, 2.609, 7.744], [0.332, 9.541, 6.312], [0.651, 5.889, 13.683], [2.288, 4.052, 8.072], [7.985, 3.82, 6.505], [8.599, 2.178, 9.459], [9.002, 2.437, 11.007], [4.647, 9.438, 7.544], [2.743, 10.062, 9.671], [0.233, 6.815, 6.29], [1.908, 10.267, 8.262], [6.268, 4.406, 8.748], [8.918, 1.454, 8.062], [4.84, 5.424, 6.141], [1.187, 6.897, 14.864], [10.433, 8.205, 8.539], [5.146, 6.874, 13.516], [6.342, 3.959, 10.245], [7.622, 9.087, 7.818], [9.346, 7.365, 10.683], [4.16, 0.255, 6.691], [5.475, 5.844, 8.715], [3.504, 0.502, 15.27], [4.175, 7.852, 7.297], [10.364, 5.351, 6.928], [8.543, 8.26, 6.766], [1.026, 4.237, 7.071], [3.073, 6.049, 17.159], [2.917, 9.65, 15.975], [4.233, 2.712, 5.547], [7.676, 2.626, 11.912], [5.255, 3.833, 6.162], [5.638, 4.28, 20.892], [6.73, 0.851, 24.463], [7.02, 2.756, 20.348], [6.733, 4.351, 24.473], [1.478, 0.849, 24.463], [9.121, 9.077, 17.334], [2.774, 9.592, 24.094], [0.743, 9.049, 18.679], [6.874, 6.189, 20.254], [9.5, 2.599, 22.704], [6.004, 0.878, 20.69], [0.142, 1.025, 16.936], [0.659, 3.401, 18.475], [9.171, 7.851, 24.515], [6.778, 6.098, 22.511], [4.311, 4.149, 19.226], [8.065, 7.799, 20.706], [6.774, 9.601, 22.506], [1.48, 6.137, 20.37], [0.823, 0.888, 20.724], [2.834, 7.768, 20.695], [5.522, 7.862, 20.86], [6.779, 2.607, 22.509], [2.787, 4.497, 20.48], [9.404, 4.462, 18.55], [1.526, 6.095, 22.511], [2.776, 2.595, 24.097], [6.73, 7.852, 24.464], [6.857, 9.485, 20.424], [7.222, 0.728, 17.04], [8.026, 9.598, 24.089], [4.246, 9.594, 22.704], [0.112, 0.849, 22.989], [8.027, 2.597, 24.093], [6.808, 2.333, 14.809], [8.027, 6.098, 24.096], [2.775, 6.093, 24.098], [0.112, 7.848, 22.99], [3.92, 7.845, 24.521], [1.489, 2.796, 20.294], [3.924, 4.343, 24.523], [5.762, 9.285, 18.752], [5.36, 7.845, 22.993], [0.282, 7.899, 20.882], [4.249, 6.095, 22.71], [6.898, 0.414, 15.072], [1.478, 7.845, 24.466], [0.115, 4.348, 22.994], [5.77, 2.802, 18.796], [1.685, 9.507, 20.369], [9.171, 0.845, 24.514], [9.498, 9.599, 22.698], [5.226, 6.022, 19.066], [3.919, 0.84, 24.516], [1.529, 2.605, 22.51], [10.449, 6.189, 18.95], [0.282, 4.374, 20.888], [3.127, 2.324, 19.148], [4.226, 7.906, 19.193], [5.366, 4.347, 22.997], [8.053, 4.567, 20.12], [8.919, 0.662, 17.982], [2.589, 6.534, 18.628], [4.251, 2.598, 22.71], [1.525, 9.596, 22.507], [9.174, 4.346, 24.517], [5.36, 0.845, 22.991], [8.623, 10.061, 19.668], [9.435, 8.022, 19.188], [1.482, 4.348, 24.472], [3.468, 4.481, 17.325], [9.499, 6.098, 22.707], [1.885, 2.753, 16.731], [3.297, 9.829, 19.222], [7.668, 6.294, 14.299], [8.034, 4.014, 14.682], [4.2, 7.186, 16.916], [8.801, 4.626, 16.702], [1.279, 7.915, 12.086], [2.963, 2.064, 12.296], [0.775, 9.477, 16.555], [4.765, 0.824, 18.439], [6.584, 4.75, 12.748], [8.605, 2.363, 19.079], [9.85, 3.576, 13.69], [6.662, 8.771, 15.529], [4.582, 8.248, 15.025], [8.165, 7.393, 16.195], [8.422, 0.112, 13.835], [3.732, 1.507, 16.54], [10.428, 7.705, 15.467], [1.873, 6.118, 16.096]]}, "structure_after_r2SCAN": {"cell_angstrom": [10.5, 10.5, 30.0], "elements": "O O Si O O Si O Si Si O O O Si O O O O O O O O O O Si O O O O O Si Si O Si Si O O O O Si O O O O Si Si O Si Si Si O O Si Si O Si O O O Si O O O Si O Si O O Si O O O Si O O Hf O O O Hf O Hf O O O O O O Hf O O Hf O O O O O Hf O Hf O Hf O Hf O Hf Hf O Hf Hf Hf O Hf O O Hf O O Hf O Hf O Hf O O O O O O O O Hf Hf O Hf O O O O Hf O Hf O O O Dy O O Dy O O Dy Gd Gd Dy O O O O Gd Gd O O O O", "tags": "10111001000001111011110001100110010111100010001010000010110100100001101012122121121112211211112112221122221222212121212211221221111211122221121211111111111111111111", "positions_angstrom": [[7.008, 7.347, 11.687], [4.267, 9.809, 9.085], [0.883, 4.5, 13.689], [5.016, 0.455, 14.453], [10.509, 9.485, 12.654], [1.011, 0.326, 7.038], [6.202, 9.382, 7.165], [6.333, 3.559, 11.816], [4.406, 6.244, 7.506], [1.91, 1.123, 5.936], [3.037, 5.492, 7.897], [6.726, 3.792, 5.477], [10.164, 8.204, 6.925], [0.916, 6.148, 10.467], [9.853, 1.3, 11.628], [1.602, 4.18, 12.172], [9.924, 3.887, 10.808], [7.624, 4.59, 7.895], [2.737, 0.834, 10.668], [4.973, 2.838, 12.177], [2.31, 8.194, 14.031], [2.243, 8.751, 10.406], [8.337, 10.475, 8.155], [10.288, 6.881, 9.466], [7.386, 8.302, 9.204], [1.858, 3.863, 9.632], [8.217, 9.705, 11.358], [5.408, 3.419, 7.759], [9.9, 5.67, 8.461], [9.274, 10.454, 12.398], [6.541, 6.52, 13.017], [10.489, 1.35, 7.743], [3.357, 1.663, 6.463], [0.894, 4.509, 10.729], [8.288, 2.269, 6.823], [8.194, 7.258, 18.301], [2.494, 1.272, 14.221], [1.928, 3.977, 14.745], [7.931, 8.241, 10.741], [9.252, 4.658, 5.973], [2.946, 2.609, 7.744], [0.332, 9.541, 6.312], [0.813, 6.165, 13.658], [2.288, 4.052, 8.072], [7.985, 3.82, 6.505], [8.599, 2.178, 9.459], [9.026, 2.524, 10.976], [4.647, 9.438, 7.544], [2.752, 10.081, 9.663], [0.233, 6.815, 6.29], [1.908, 10.267, 8.262], [6.268, 4.406, 8.748], [8.918, 1.454, 8.062], [4.84, 5.424, 6.141], [1.3, 7.22, 14.839], [10.433, 8.205, 8.539], [5.092, 7.018, 13.416], [6.346, 3.975, 10.247], [7.622, 9.087, 7.818], [9.36, 7.398, 10.687], [4.16, 0.255, 6.691], [5.475, 5.844, 8.715], [3.648, 0.854, 15.256], [4.175, 7.852, 7.297], [10.364, 5.351, 6.928], [8.543, 8.26, 6.766], [1.026, 4.237, 7.071], [3.307, 6.528, 17.034], [3.17, 10.004, 16.035], [4.233, 2.712, 5.547], [7.727, 2.72, 11.904], [5.255, 3.833, 6.162], [5.901, 4.911, 20.731], [7.012, 1.508, 24.278], [7.268, 3.375, 20.171], [7.015, 5.007, 24.288], [1.761, 1.506, 24.278], [9.296, 9.625, 17.155], [3.057, 10.248, 23.909], [0.963, 9.688, 18.458], [7.115, 6.802, 20.097], [9.782, 3.256, 22.519], [6.27, 1.503, 20.512], [0.324, 1.586, 16.791], [0.873, 3.996, 18.366], [9.454, 8.508, 24.33], [7.06, 6.754, 22.326], [4.556, 4.758, 19.12], [8.294, 8.422, 20.506], [7.057, 10.258, 22.321], [1.724, 6.775, 20.199], [1.057, 1.53, 20.562], [3.049, 8.406, 20.502], [5.76, 8.493, 20.694], [7.061, 3.264, 22.324], [3.019, 5.132, 20.332], [9.635, 5.079, 18.45], [1.809, 6.752, 22.326], [3.059, 3.252, 23.912], [7.013, 8.509, 24.279], [7.099, 10.095, 20.254], [7.4, 1.229, 16.903], [8.308, 10.254, 23.904], [4.529, 10.25, 22.519], [0.395, 1.506, 22.804], [8.31, 3.254, 23.908], [6.908, 2.678, 14.653], [8.309, 6.754, 23.911], [3.058, 6.749, 23.914], [0.394, 8.504, 22.805], [4.202, 8.502, 24.336], [1.737, 3.436, 20.155], [4.207, 5.0, 24.338], [5.987, 9.873, 18.598], [5.643, 8.502, 22.808], [0.522, 8.546, 20.691], [4.532, 6.752, 22.525], [7.008, 0.779, 14.972], [1.761, 8.501, 24.281], [0.398, 5.005, 22.809], [6.005, 3.425, 18.644], [1.894, 10.15, 20.16], [9.454, 1.502, 24.33], [9.78, 10.256, 22.513], [5.451, 6.642, 18.944], [4.202, 1.496, 24.332], [1.812, 3.262, 22.325], [10.695, 6.806, 18.791], [0.528, 5.024, 20.722], [3.36, 2.932, 19.027], [4.447, 8.521, 19.044], [5.648, 5.004, 22.812], [8.295, 5.169, 19.989], [9.118, 1.228, 17.816], [2.836, 7.11, 18.474], [4.534, 3.254, 22.525], [1.807, 10.253, 22.322], [9.457, 5.003, 24.332], [5.643, 1.502, 22.806], [8.859, 10.66, 19.496], [9.679, 8.626, 19.001], [1.764, 5.004, 24.287], [3.734, 4.978, 17.235], [9.782, 6.755, 22.522], [2.106, 3.222, 16.72], [3.551, 10.465, 19.123], [7.613, 6.557, 14.26], [8.116, 4.37, 14.706], [4.451, 7.607, 16.71], [8.969, 5.151, 16.62], [1.296, 8.003, 12.054], [2.97, 2.173, 12.275], [0.912, 10.023, 16.221], [5.015, 1.426, 18.317], [6.631, 4.899, 12.703], [8.815, 2.946, 18.901], [9.925, 3.908, 13.719], [6.759, 9.188, 15.391], [4.697, 8.618, 14.803], [8.303, 7.803, 16.073], [8.526, 0.34, 13.77], [3.919, 1.952, 16.428], [10.534, 8.007, 15.436], [2.052, 6.455, 16.028]]}, "notes_on_the_results": {"known_limit": "Where our DFT code holds a lanthanide's 4f shell in the core, it uses pslibrary's PAW files with an added f projector. That projector was set by agreement with VASP, so a repeat in VASP isn't wholly independent. "}, "run_times": ["melt and quench of 2 cells with the learned potential PET-MAD, 64 runs (164 atoms): 2,118 to 5,476 s each on 4 vCPUs (AMD EPYC, Intel Xeon).", "r²SCAN relaxation in VASP, 128 runs (164 atoms): 1,031 to 5,583 s each on 16 vCPUs (AMD EPYC, Intel Xeon).", "HSE06 single point in VASP, 4 runs (164 atoms): 1,487 to 2,239 s each on 16 vCPUs (AMD EPYC)."]}